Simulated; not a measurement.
{"formula": "Hf2NiC", "space_group": "Cmcm", "property": "optical response and colour of a metal", "method": {"name": "r²SCAN", "program": "dft", "known_error": "In our tests on 21 metals, its reflectance near 633 nm missed the measured one by 4 percentage points in the median, but by 19 to 28 in copper, TiN and AuAl₂, and in an earlier test by 38 in VN."}, "notes": ["The spectrum is that of independent particles, without local fields or spin–orbit coupling. The free electrons' damping isn't calculated, but taken as 0.1 eV. The transitions between bands are smeared by 0.1 eV, and their lifetimes, which would smooth peaks and dips, are left out.", "A reflectance is a flat surface's at normal incidence, and the colour is that of its mirror reflection in daylight. They and ε are means over polarisations. The film is free-standing and has that mean ε, and the sunlight is AM1.5G. The sphere is far smaller than the wavelength, and a value for a range is a mean over photon energy.", "The lowest plasmon is taken as the first energy at which ε₁ rises through zero with an ε₂ under 2, or under 5 if that zero is sharp. The strongest peak of energy loss can lie far higher. Over 8 eV ε₁ often grazes zero, so the plasmon can be many eV wide, and another zero could have counted. Its energy hasn't been tested against measurement."], "structure": {"cell": {"a": 3.344, "b": 20.292, "c": 3.391}, "sites": [["Hf", "4c", 0, 0.0828, 0.25], ["Hf", "4c", 0, 0.304, 0.25], ["Ni", "4c", 0, 0.4584, 0.25], ["C", "4c", 0, 0.1929, 0.25]], "relaxed_in": "r²SCAN", "starting_structure": "a calculated one from the Alexandria database"}, "values": {"unscreened_plasma_energy_of_free_electrons_eV": 4.2, "least_unscreened_plasma_energy_over_polarisations_eV": 2.09, "polarisation_of_plasmon_and_onset": "along c", "lowest_plasmon_eV": 17.23, "interband_onset_eV": null, "reflectance_percent": {"450 nm": 49, "550 nm": 48, "633 nm": 49, "650 nm": 49}, "permittivity_at_633_nm": {"ε1": 6.9, "ε2": 18}, "interband_ε2": {"0.5 eV": 35, "0.75 eV": 22, "1 eV": 18, "1.25 eV": 13, "1.5 eV": 13, "2 eV": 18, "3 eV": 14, "5 eV": 9.2}, "colour_CIELAB": {"L*": 75, "a*": 0, "b*": -1, "C*": 1}, "sunlight_absorbed_by_an_opaque_piece_percent": 48, "daylight_through_a_10_nm_film_percent": 25, "width_of_hyperbolic_range_eV": 0.0, "absorption_of_a_small_sphere_in_water_um2_per_um3": {"400 to 700 nm": 14, "700 to 1350 nm": 6.5}, "mean_interband_ε2_from_800_to_2500_nm": 19}, "ground_state": {"method": "r²SCAN", "program": "dft", "energy_above_hull_meV_per_atom": 46, "magnetic_order": "none"}, "notes_on_the_results": {"notes": ["The free electrons' plasma energy is 4.20 eV (4.8 along a, 2.1 along b and 5.0 along c). The plasmon is given for light polarised along c, where the crystal conducts best. That polarisation's ε₁ first rises through zero at 1.35 eV, but with an ε₂ of 14 that is too damped to count as a plasmon. The lowest zero that is sharp, or has little loss, is the plasmon at 17.23 eV.", "Up to 8 eV, the mean ε₂ of the transitions between bands has a local peak of 19 at 2.5 eV. For light polarised along c, the ε₂ of the transitions between bands is already over 1 at 0.3 eV, the lowest energy that is looked at, so no onset is given. A clear window, in which it stays under 1 just above the plasmon, is looked for only where the plasmon lies under 5 eV.", "At 633 nm, depending on the polarisation, it reflects 53% along a, 47% along b and 47% along c, a contrast of 7 points by the unrounded values.", "The absorption of a small sphere of it in water has no strong, clear peak between 0.5 and 5 eV, but rises to 49 μm² per μm³ by 5 eV. The sphere's plasmon needs ε₁ near −3.5 and a small ε₂.", "From 4.91 eV to 7.53 eV, ε₁ is negative for one polarisation and positive for another, and that is the widest of several such stretches. But to count as hyperbolic it has to be larger in size than ε₂ in both, and no such range is 0.05 eV wide. Within that stretch it comes nearest at 7.30 eV, where ε is −1.2 + 6.3i along a, 1.7 + 8.7i along b and −0.62 + 7.0i along c."]}, "run_times": {"this_property": ["r²SCAN single point with independent-particle optics (8 atoms, 640 k-points, 320-point k-mesh for the optics, 142 bands, k·p interpolation between the k-points): 2.3 min on 4 vCPUs (AMD EPYC)."]}}